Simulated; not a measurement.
{"formula": "Eu5Si3H", "space_group": "I422", "property": "relaxed structure and formation energy", "method": {"name": "r²SCAN", "program": "dft", "known_error": "On alloys and other crystals with few anions or none in our tests, it missed measured formation enthalpies by 0.05 eV per atom and volumes by 1.5% on average. Its competing phases and elements may have used one too. Put on one zero, their energies agreed within 0.13 meV per atom in nine of ten, but about one magnetic run in fifty ended in another state."}, "notes": ["A learned potential took the relaxation's first steps, and DFT finished it. No distortion of lower symmetry was looked for, except any that an order of spins or orbitals brings, so the crystal may be unstable against one.", "The hull is built from a list of measured and predicted phases of these elements, in the same method. Most of those were relaxed by a learned potential and then loosely by DFT, which in a few left the potential's cell as it was.", "The states at the Fermi level are averaged over about 0.1 eV.", "A label such as Eu1 counts that element's sites, in the structure's order.", "r²SCAN can make the volume of a compound of divalent Eu 5% too small.", "r²SCAN puts europium's filled 4f states too high, which often closes a gap.", "r²SCAN can choose the wrong magnetic order in a metal."], "caution": "Some of these results are doubtful; see the notes after them.", "structure": {"cell": {"a": 7.859, "c": 14.661}, "sites": [["Eu", "4e", 0, 0, 0.2431], ["Eu", "16k", 0.1704, 0.3271, 0.3992], ["Si", "2a", 0, 0, 0], ["Si", "2b", 0, 0, 0.5], ["Si", "8j", 0.1088, 0.6088, 0.25], ["H", "4c", 0, 0.5, 0]], "relaxed_in": "r²SCAN", "before_relaxation": {"source": "a calculated one from the Materials Project", "space_group": "I4/mcm", "cell": {"a": 7.732, "c": 14.446}, "sites": [["Eu", "4c", 0, 0, 0], ["Eu", "16l", 0.1718, 0.6718, 0.1487], ["Si", "4a", 0, 0, 0.25], ["Si", "8h", 0.3902, 0.8902, 0], ["H", "4b", 0, 0.5, 0.25]]}}, "values": {"formation_energy_eV_per_atom": -0.617, "energy_above_hull_meV_per_atom": 1, "cohesive_energy_eV_per_atom": 3.65, "band_gap_eV": 0.0, "states_at_fermi_level_per_eV_per_atom": 1.05, "unenhanced_sommerfeld_coefficient_mJ_per_K2_per_mol_of_atoms": 2.49, "density_g_per_cm3": 6.2, "volume_Å3_per_atom": 25.15, "magnetic_order": "antiferromagnetic", "kind_of_order_is_decided_in_this_method": false, "net_moment_μB_per_formula_unit": 0.0, "dimensions_of_bonding": 3, "is_polar": false, "nearest_neighbours_Å": {"Eu–H": 2.41, "Si–Si": 2.42, "Eu–Si": 3.14}, "neighbours": {"Eu1": "6 Si (4 at 3.19, 1 at 3.56 and 1 at 3.77 Å) and 8 Eu (4 at 3.59 and 4 at 3.69 Å)", "Eu2": "1 H at 2.41 Å, 5 Si at 3.14 to 3.28 Å and 4 Eu at 3.43 to 3.82 Å", "Si1": "10 Eu (8 at 3.28 and 2 at 3.56 Å)", "Si2": "10 Eu (8 at 3.25 and 2 at 3.77 Å)", "Si3": "1 Si at 2.42 Å and 8 Eu at 3.14 to 3.28 Å", "H": "4 Eu at 2.41 Å [HEu₄ tetrahedron, angles 104 to 113°]"}, "lowest_mixture_of_other_formulas": [{"formula": "Eu5Si3", "space_group": "I4/mcm", "share_of_atoms": 0.667, "formation_energy_eV_per_atom": -0.587, "structure_is_from": "the Materials Project"}, {"formula": "EuH2", "space_group": "Pnma", "share_of_atoms": 0.167, "formation_energy_eV_per_atom": -0.683, "structure_is_from": "the Materials Project"}, {"formula": "EuSi", "space_group": "Cmcm", "share_of_atoms": 0.167, "formation_energy_eV_per_atom": -0.677, "structure_is_from": "the Materials Project"}], "energy_above_that_mixture_meV_per_atom": 1}, "notes_on_the_results": {"notes": ["The crystal's relaxation began in space group I4/mcm with 18 atoms in the primitive cell, and didn't keep that symmetry.", "The formation energy is relative to distorted bcc Eu (antiferromagnetic in r²SCAN), diamond Si and H₂ molecules.", "Another structure of this formula, one from the Materials Project in space group I4/mcm, is level with the crystal, and has nearly the same volume.", "The magnetic order is undecided, since the lowest states are too close to rank with confidence."]}, "run_times": {"relaxation_and_ground_state": ["r²SCAN single point (18 atoms, 3×3×3 k-mesh, spin-polarised): 20 s on 4 vCPUs (AMD EPYC).", "r²SCAN single point, 21 runs (spin-polarised): from 15 s (18 atoms, 5×5×5 k-mesh, light settings) to 2.1 min (72 atoms, 32 k-points, light settings) on 16 vCPUs (AMD EPYC), summing to 13 min.", "r²SCAN relaxation, 2 runs (spin-polarised, 5 steps): 29 s (18 atoms, 5×5×5 k-mesh) and 78 s (36 atoms, 75 k-points) on 16 vCPUs (AMD EPYC).", "r²SCAN single point with band energies (36 atoms, 100 k-points, bands at 45 k-points, spin-polarised): 2.2 min on 16 vCPUs (AMD EPYC).", "Together these used 4.4 vCPU-hours."]}}